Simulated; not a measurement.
{"formula": "AgGaTeSe", "space_group": "Cc", "property": "band gap", "method": {"name": "HSE06, without phonons or spin–orbit coupling, but for the values that name the coupling", "program": "dft", "known_error": "In our tests on 80 compounds of Cu or Ag, HSE06 missed the measured gap by 0.35 eV on average, and was usually too narrow."}, "notes": ["The change that spin–orbit coupling makes to the gap is from HSE06 made self-consistent with it."], "structure": {"cell": {"a": 8.705, "b": 8.712, "c": 7.11, "beta": 126.14}, "sites": [["Ag", "4a", 0, 0.1362, 0], ["Ga", "4a", 0.0219, 0.3845, 0.4986], ["Te", "4a", 0.1508, 0.1346, 0.7493], ["Se", "4a", 0.1265, 0.3905, 0.2487]], "relaxed_in": "r²SCAN+rVV10", "starting_structure": "a calculated one from the Open Quantum Materials Database"}, "values": {"band_gap_eV": 1.29, "gap_type": "direct", "valence_top_at": "Γ", "conduction_bottom_at": "Γ", "least_direct_gap_eV": 1.29, "band_gap_with_spin_orbit_eV": 1.17, "least_direct_gap_with_spin_orbit_eV": 1.17}, "ground_state": {"method": "r²SCAN+rVV10", "program": "dft", "energy_above_hull_meV_per_atom": 12, "band_gap_eV": 0.78, "band_gap_with_spin_orbit_eV": 0.69, "magnetic_order": "none"}, "run_times": {"this_property": ["HSE06 single point with band energies (8 atoms, 75 k-points, bands at 1 k-point): 83 s on 16 vCPUs (AMD EPYC).", "HSE06 single point (8 atoms, 16 k-points): 13 s on 16 vCPUs (AMD EPYC).", "HSE06+SOC single point (8 atoms, 16 k-points): 1.7 min on 16 vCPUs (AMD EPYC).", "Together these used 53 vCPU-minutes."]}}